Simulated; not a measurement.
{"material": "amorphous SiO₂/largely crystalline HfO₂ with an oxide layer of 75% Mg and 25% V", "family": "dipole layers between amorphous silica and largely crystalline hafnia", "design": {"dopant": "V", "codopant": "Mg", "share": 75}, "added_cations_1e14_per_cm2": {"Mg": 5.44, "V": 1.81}, "method": "Learned potentials made this structure. NEP89 quenched the two films, and PET-MAD relaxed them, and then, with every mass set to 25 u, melted the middle of the stack at 5000 K, held it at 3200 K for 4.5 ps, cooled it to 1400 K in 9 ps and then to 100 K, and relaxed it. r²SCAN at 500 eV (PAW, Γ point, dipole correction) then relaxed it for up to 12 steps, towards 0.12 eV/Å. Atoms tagged 0 stayed where the potentials put them, and those tagged 2 moved as one body. The undoped stacks' and crystalline oxides' values were calculated beforehand in the DFT code, with the same PAW files. A threshold shift is the vacuum step of a blank, which is the same stack with a layer of HfO₂, less this stack's.", "check_against_measurements": "This method missed its check: for six elements, differences between mean shifts were 0.32 V off, where 0.25 was allowed and predicting no change gives 0.44. That supports a large change's direction, and not its size. The other quantities are unchecked. No measured shift was compared for V.", "limits": "There is no silicon channel, gate metal or fixed charge, and the layer was put at the interface by hand. The potentials have no explicit long-range electrostatics. PET-MAD's energies favour large dipoles more than r²SCAN's do, so it probably exaggerates differences between layers. The slab's free faces can set its gap. The melt's height is fixed by an assumed volume for each oxide, which the added thickness mostly repeats.", "note": "This is one small glass. Its step scatters from glass to glass by 0.6 to 1.2 V, depending on the layer, so only the mean of many is a prediction. A state's shares are as the DFT code divides it among the atoms, and another division would give other shares.", "zero_of_the_shifts": "The blank only adds HfO₂ to HfO₂, which should shift nothing, yet its vacuum step lies 0.26 ± 0.05 V from that of the stack with no layer, for an unknown cause. So the zero of these shifts is unsure by about that much, and those from the blank were mostly more negative than the measured ones.", "threshold_shift_of_all_cells_V": {"mean": -0.298, "standard_error": 0.081, "cells": 127, "mean_from_the_stack_with_no_layer": -0.029}, "r2SCAN": {"vacuum_step_hafnia_less_silica_eV": 0.579, "slab_gap_eV": 1.549, "highest_filled_state_shares": {"Si": 0.0, "O": 0.96, "Hf": 0.04, "Mg": 0.0, "V": 0.0}, "lowest_empty_state_shares": {"Si": 0.0, "O": 0.28, "Hf": 0.02, "Mg": 0.0, "V": 0.7}, "threshold_shift_V": -2.107, "largest_force_left_eV_per_angstrom": 0.339, "dopants": {"Mg": {"effective_coordination_number": 4.06, "oxygen_bond_angstrom": 1.996, "share_of_its_oxygens_on_Si": 0.63, "share_of_its_oxygens_on_Hf": 0.58}, "V": {"effective_coordination_number": 3.95, "oxygen_bond_angstrom": 1.728, "share_of_its_oxygens_on_Si": 0.0, "share_of_its_oxygens_on_Hf": 0.62}}, "Si_O_Si_bridges": 41, "oxygens_on_one_Si": 14, "O_O_bonds": 0}, "structure_from_the_learned_potentials": {"cell_angstrom": [10.5, 10.5, 29.0], "elements": "Si O O O O O O O O O Si O Si O O Si Si Si O O O O Si O O O O O Si O O Si O O O Si Si O O O O O O O O Si O Si O O Si Si Si O Si Si Si Si O O Si O O Si O O O Si O O Si O O O Hf Hf Hf O O Hf Hf O O O O Hf O O O Hf O O Hf O O O Hf O O Hf Hf Hf O Hf O O O O Hf O Hf O O O Hf Hf O O O O Hf O Hf O Hf O O O O Hf O O O O O O O Hf O O O O Hf Hf O Mg O O V V Mg O O Mg O O Mg O Mg O Mg O O", "tags": "1011111110001011000010010010010011111100010010001011111110001100110001112112111111112222111212121212212112212222211121222121221212221121112112221111111111111111111", "positions_angstrom": [[7.346, 4.286, 12.92], [1.604, 3.578, 8.828], [9.111, 1.58, 9.833], [1.348, 1.43, 10.341], [7.344, 5.68, 12.13], [8.114, 9.784, 10.14], [6.494, 4.339, 14.331], [6.604, 3.15, 12.048], [5.599, 9.73, 10.882], [5.848, 6.997, 9.191], [1.526, 3.075, 7.295], [8.261, 9.441, 5.564], [10.297, 1.748, 10.886], [1.726, 1.472, 7.23], [9.744, 6.93, 12.048], [10.292, 3.99, 14.214], [8.939, 3.014, 6.21], [4.393, 4.19, 7.237], [9.164, 0.213, 7.687], [5.529, 4.785, 6.179], [4.266, 1.446, 10.329], [5.599, 0.946, 6.393], [9.341, 0.075, 6.07], [1.499, 5.74, 11.335], [7.541, 5.536, 7.749], [2.897, 3.779, 6.632], [2.621, 1.979, 15.855], [0.413, 10.182, 5.808], [8.28, 0.438, 9.008], [3.913, 9.295, 13.85], [4.138, 5.215, 8.47], [7.196, 8.347, 6.196], [0.172, 3.35, 11.039], [7.407, 8.18, 12.026], [0.933, 8.088, 10.264], [0.768, 7.168, 11.61], [2.123, 8.691, 9.336], [3.466, 5.281, 13.195], [1.435, 9.415, 8.048], [3.192, 10.084, 6.16], [8.231, 4.339, 5.507], [10.129, 0.924, 12.261], [5.116, 2.912, 7.933], [6.744, 0.899, 8.723], [8.36, 6.76, 9.938], [7.1, 5.345, 6.189], [7.702, 2.66, 7.234], [7.386, 6.855, 8.692], [3.023, 9.585, 10.432], [7.171, 6.848, 5.509], [1.636, 3.057, 10.329], [4.32, 6.538, 9.318], [0.506, 1.206, 13.622], [8.916, 3.989, 13.324], [4.44, 10.441, 9.984], [8.219, 6.884, 11.543], [7.124, 9.66, 11.448], [1.708, 10.411, 6.791], [7.702, 8.119, 7.726], [9.097, 1.572, 5.419], [7.761, 7.033, 15.874], [6.307, 6.978, 15.176], [4.488, 10.1, 8.389], [6.295, 1.896, 7.531], [3.18, 7.575, 8.817], [3.592, 6.927, 15.348], [5.653, 8.899, 6.214], [4.717, 10.113, 6.779], [10.487, 3.394, 6.721], [2.948, 3.68, 11.135], [3.007, 5.259, 11.686], [4.072, 6.147, 10.861], [4.55, 5.934, 23.581], [6.512, 5.929, 19.798], [4.81, 8.414, 15.519], [5.989, 9.437, 22.055], [0.54, 4.141, 19.062], [9.821, 3.433, 15.697], [0.946, 9.458, 19.93], [7.368, 4.205, 19.207], [1.554, 7.678, 19.3], [5.753, 8.386, 17.467], [1.087, 5.858, 19.919], [1.411, 4.755, 17.266], [2.108, 5.936, 23.53], [0.738, 2.436, 22.049], [9.8, 9.436, 23.581], [4.874, 0.687, 21.763], [3.308, 8.168, 18.777], [1.424, 0.809, 19.26], [0.314, 10.491, 17.739], [10.123, 7.686, 21.767], [7.896, 10.323, 14.869], [4.875, 7.685, 21.768], [4.58, 1.795, 13.436], [10.124, 4.187, 21.765], [4.522, 9.621, 18.356], [2.108, 2.437, 23.523], [5.858, 9.363, 19.88], [8.654, 4.185, 23.158], [5.991, 2.436, 22.059], [7.686, 3.687, 16.007], [9.8, 5.936, 23.581], [9.441, 8.898, 17.54], [0.993, 2.39, 17.771], [4.874, 4.185, 21.767], [2.15, 0.684, 21.567], [9.248, 4.797, 18.848], [0.739, 5.937, 22.055], [2.108, 9.44, 23.528], [3.402, 4.184, 23.155], [7.359, 2.439, 23.537], [7.402, 4.182, 21.574], [8.414, 2.628, 17.679], [7.02, 7.838, 19.279], [3.711, 0.61, 14.709], [7.402, 0.691, 21.574], [8.731, 8.815, 19.312], [7.401, 7.686, 21.573], [4.549, 9.435, 23.579], [3.402, 0.684, 23.153], [5.977, 2.668, 19.806], [5.988, 5.935, 22.057], [7.585, 1.88, 15.008], [3.403, 7.684, 23.156], [7.359, 9.439, 23.528], [3.719, 9.905, 16.477], [2.152, 4.188, 21.569], [0.512, 2.374, 20.041], [8.653, 7.685, 23.157], [9.802, 2.435, 23.578], [10.123, 0.685, 21.763], [8.448, 0.02, 16.802], [3.633, 3.344, 18.209], [4.549, 2.433, 23.581], [3.474, 0.867, 19.167], [0.442, 7.494, 17.554], [9.846, 1.579, 16.784], [7.359, 5.937, 23.53], [7.986, 7.277, 17.483], [5.985, 10.164, 15.039], [2.151, 7.686, 21.573], [0.739, 9.436, 22.053], [8.654, 0.686, 23.158], [5.457, 1.23, 17.594], [10.467, 5.822, 16.417], [0.57, 5.373, 14.51], [8.563, 5.631, 15.708], [2.632, 3.467, 16.719], [4.725, 2.105, 18.74], [6.48, 1.732, 13.403], [7.419, 0.137, 12.709], [10.073, 0.684, 14.841], [4.65, 2.666, 11.68], [6.492, 4.342, 17.436], [1.582, 7.829, 12.828], [2.603, 9.42, 12.456], [8.612, 8.356, 15.352], [4.856, 5.466, 14.709], [0.786, 2.813, 13.685], [2.168, 6.46, 14.175], [3.673, 4.293, 15.797], [1.936, 0.455, 13.536]]}, "structure_after_r2SCAN": {"cell_angstrom": [10.5, 10.5, 29.0], "elements": "Si O O O O O O O O O Si O Si O O Si Si Si O O O O Si O O O O O Si O O Si O O O Si Si O O O O O O O O Si O Si O O Si Si Si O Si Si Si Si O O Si O O Si O O O Si O O Si O O O Hf Hf Hf O O Hf Hf O O O O Hf O O O Hf O O Hf O O O Hf O O Hf Hf Hf O Hf O O O O Hf O Hf O O O Hf Hf O O O O Hf O Hf O Hf O O O O Hf O O O O O O O Hf O O O O Hf Hf O Mg O O V V Mg O O Mg O O Mg O Mg O Mg O O", "tags": "1011111110001011000010010010010011111100010010001011111110001100110001112112111111112222111212121212212112212222211121222121221212221121112112221111111111111111111", "positions_angstrom": [[7.213, 4.294, 13.047], [1.604, 3.578, 8.828], [9.072, 1.664, 9.728], [1.273, 1.474, 10.38], [7.258, 5.659, 12.166], [8.133, 9.837, 10.19], [6.452, 4.389, 14.498], [6.413, 3.127, 12.262], [5.609, 9.636, 10.85], [5.848, 6.997, 9.191], [1.526, 3.075, 7.295], [8.261, 9.441, 5.564], [10.198, 1.838, 10.833], [1.726, 1.472, 7.23], [9.729, 6.869, 12.034], [10.192, 4.002, 14.178], [8.939, 3.014, 6.21], [4.393, 4.19, 7.237], [9.164, 0.213, 7.687], [5.529, 4.785, 6.179], [4.294, 1.386, 10.472], [5.599, 0.946, 6.393], [9.341, 0.075, 6.07], [1.504, 5.728, 11.327], [7.541, 5.536, 7.749], [2.897, 3.779, 6.632], [1.872, 1.957, 15.883], [0.413, 10.182, 5.808], [8.28, 0.438, 9.008], [3.773, 9.448, 13.94], [4.138, 5.215, 8.47], [7.196, 8.347, 6.196], [0.086, 3.436, 10.952], [7.445, 8.175, 12.038], [0.911, 8.059, 10.237], [0.745, 7.145, 11.593], [2.114, 8.674, 9.333], [3.439, 5.212, 13.211], [1.435, 9.415, 8.048], [3.192, 10.084, 6.16], [8.231, 4.339, 5.507], [9.917, 1.013, 12.179], [5.116, 2.912, 7.933], [6.744, 0.899, 8.723], [8.328, 6.727, 9.958], [7.1, 5.345, 6.189], [7.702, 2.66, 7.234], [7.386, 6.855, 8.692], [3.009, 9.571, 10.422], [7.171, 6.848, 5.509], [1.578, 3.094, 10.339], [4.324, 6.529, 9.331], [0.332, 1.263, 13.509], [8.808, 4.022, 13.316], [4.452, 10.408, 10.004], [8.182, 6.83, 11.572], [7.115, 9.659, 11.492], [1.708, 10.411, 6.791], [7.702, 8.119, 7.726], [9.097, 1.572, 5.419], [7.588, 7.028, 16.134], [6.146, 6.946, 15.417], [4.488, 10.1, 8.389], [6.295, 1.896, 7.531], [3.183, 7.566, 8.823], [3.477, 6.926, 15.321], [5.653, 8.899, 6.214], [4.717, 10.113, 6.779], [10.487, 3.394, 6.721], [2.904, 3.661, 11.146], [3.006, 5.24, 11.696], [4.071, 6.126, 10.871], [3.664, 5.793, 23.746], [5.632, 5.94, 19.903], [4.671, 8.458, 15.589], [5.102, 9.296, 22.22], [-0.362, 3.894, 19.083], [9.777, 3.34, 15.592], [0.121, 9.277, 20.027], [6.519, 4.242, 19.516], [0.926, 7.467, 19.58], [5.197, 8.29, 17.649], [0.239, 5.65, 20.016], [0.902, 4.668, 17.41], [1.222, 5.795, 23.695], [-0.148, 2.295, 22.214], [8.914, 9.295, 23.746], [3.988, 0.546, 21.928], [2.619, 8.026, 18.882], [0.906, 0.712, 19.586], [0.242, 10.404, 17.853], [9.237, 7.545, 21.932], [7.924, 10.246, 14.995], [3.989, 7.544, 21.933], [4.386, 1.806, 13.726], [9.238, 4.046, 21.93], [3.839, 9.449, 18.451], [1.222, 2.295, 23.688], [5.071, 9.231, 20.041], [7.768, 4.043, 23.323], [5.105, 2.295, 22.225], [7.641, 3.588, 16.202], [8.914, 5.794, 23.746], [9.085, 9.003, 17.987], [0.932, 2.326, 18.145], [3.988, 4.044, 21.932], [1.264, 0.542, 21.733], [8.35, 4.697, 19.344], [-0.147, 5.796, 22.22], [1.222, 9.298, 23.693], [2.516, 4.042, 23.321], [6.473, 2.298, 23.702], [6.516, 4.04, 21.739], [8.85, 2.768, 17.722], [6.396, 7.85, 19.436], [3.242, 0.664, 14.811], [6.516, 0.55, 21.739], [7.983, 9.006, 19.56], [6.515, 7.544, 21.738], [3.663, 9.294, 23.744], [2.516, 0.543, 23.318], [5.311, 2.512, 20.003], [5.102, 5.794, 22.222], [7.454, 1.839, 15.162], [2.517, 7.543, 23.322], [6.473, 9.298, 23.693], [3.407, 9.918, 16.469], [1.266, 4.046, 21.734], [-0.313, 2.189, 20.17], [7.767, 7.544, 23.322], [8.916, 2.293, 23.743], [9.237, 0.544, 21.928], [8.494, 0.113, 16.883], [3.352, 3.262, 18.159], [3.663, 2.292, 23.747], [2.95, 0.75, 19.322], [-0.077, 7.463, 17.794], [10.097, 1.511, 16.731], [6.473, 5.796, 23.695], [7.576, 7.391, 17.729], [6.074, 9.9, 15.183], [1.265, 7.544, 21.738], [-0.147, 9.295, 22.218], [7.768, 0.544, 23.323], [5.023, 1.012, 17.754], [10.342, 6.004, 16.401], [0.434, 5.408, 14.509], [8.415, 5.614, 16.056], [2.13, 3.468, 16.861], [4.218, 1.924, 18.816], [6.31, 1.649, 13.618], [7.297, 0.119, 12.778], [9.999, 0.659, 14.754], [4.504, 2.6, 11.894], [6.248, 3.932, 17.542], [1.571, 7.813, 12.799], [2.575, 9.425, 12.454], [8.512, 8.292, 15.582], [4.708, 5.384, 14.939], [0.673, 2.86, 13.528], [2.1, 6.389, 14.149], [3.138, 4.267, 15.846], [1.743, 0.475, 13.39]]}, "run_times": ["melt and quench of 2 cells with the learned potential PET-MAD, 64 runs (163 atoms): 3,228 to 6,364 s each on 4 vCPUs (AMD EPYC, Intel Xeon).", "r²SCAN relaxation, 128 runs (163 atoms): 107 to 753 s each on 16 vCPUs (AMD EPYC, Intel Xeon).", "HSE06 single point, 4 runs (163 atoms): 547 to 902 s each on 16 vCPUs (AMD EPYC, Intel Xeon)."]}